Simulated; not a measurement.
{"formula": "Co4RuAl5", "space_group": "P4/mmm", "property": "magnetic moments under pressure", "method": {"name": "r²SCAN, from cells of slightly less and more volume with the shape and atoms relaxed, at 0 K", "program": "dft", "known_error": "In our tests of r²SCAN on three strongly magnetic metals, the net moment's fall with pressure was within 12% of the measured one in two of them, but three times too small in YFe₂, and in 29 crystals whose d ln m/d ln V was 1 or more, another meta-GGA found no magnetic order in half, and typically differed by a factor of two in the rest."}, "notes": ["The remaining notes are on the crystal's structure and ground state.", "r²SCAN puts the magnetic metals Cr, Fe and Co too low in energy beside many of their compounds, so one that has been made can seem unstable, most of all where that element is among its competing phases.", "r²SCAN can give a metal moments that are too large, or that the real one lacks, and can choose the wrong order."], "caution": "The crystal's structure or ground state is in some doubt; see the notes after the results.", "structure": {"cell": {"a": 2.882, "c": 14.232}, "sites": [["Co", "2g", 0, 0, 0.2067], ["Co", "2g", 0, 0, 0.4021], ["Ru", "1a", 0, 0, 0], ["Al", "1d", 0.5, 0.5, 0.5], ["Al", "2h", 0.5, 0.5, 0.1059], ["Al", "2h", 0.5, 0.5, 0.3032]], "relaxed_in": "r²SCAN", "starting_structure": "a calculated one from the Alexandria database"}, "values": {"log_moment_slope_with_log_volume": 5.82, "hydrostatic_bulk_modulus_GPa": 176}, "ground_state": {"method": "r²SCAN", "program": "dft", "energy_above_hull_meV_per_atom": 14, "magnetic_order": "antiferromagnetic"}, "notes_on_the_results": {"notes": ["With 2% less and more volume (steps of 0.02 in ln V), and the shape and atoms relaxed, in the same magnetic order, the pressure changes by +3.70 and −3.35 GPa, which is a bulk modulus of 176 GPa. Each 1% of volume changes a by 0.36% and c by 0.27%.", "The integral of the spin density's size, which is 0.29 μB per atom, changes by −11.54% when squeezed and by +11.74% when stretched, so d ln m/d ln V is 5.82.", "The remaining notes are on the crystal's structure and ground state.", "In its magnetic order, a distortion strains the crystal by up to 1.0%, which is averaged out in the structure that is given."]}, "run_times": {"this_property": ["r²SCAN relaxation in a fixed cell, 6 runs (20 atoms, 420 k-points, spin-polarised): from 58 s (1 step) to 89 s (3 steps) on 16 vCPUs (AMD EPYC), summing to 7.0 min."]}}